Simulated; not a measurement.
{"formula": "AlAmTaO5", "space_group": "C2/c", "property": "band gap", "method": {"name": "HSE06, without phonons or spin–orbit coupling", "program": "our DFT code", "known_error": "We have no test on such magnets, and in our tests on four magnetic dioxides of actinides HSE06 missed the measured gap by 0.3 eV on average."}, "notes": ["With americium this gap may depend on the code: in our one test, of its diiodide, VASP's was 0.4 eV narrower than our DFT code's.", "HSE06 with spin–orbit coupling isn't set up here for magnets.", "Spin–orbit coupling, which is left out, splits a partly filled f shell, and may change this gap markedly.", "The remaining notes are on the crystal's structure and ground state.", "Nearly all the compounds of Am from which the hull is built are copies of like elements' compounds, so a missing competing phase is likelier than usual.", "A partly filled 5f shell has several states in r²SCAN, and a calculation can end in one that is up to 0.1 eV per atom above the lowest, with another gap and another ranking of the magnetic orders. In our tests against measurement, r²SCAN bound trivalent americium too weakly, by about 0.8 eV for each Am atom, and tetravalent by 0.4. So it can make americium divalent where it really isn't.", "The ground state's moments on americium are the spins alone, without the orbital moments that spin–orbit coupling brings. In trivalent americium, the usual kind, the orbital moment cancels the spin, so americium may really have no moment.", "r²SCAN puts the filled 5f levels of americium too high and the empty ones too low, so the real gap may be much wider than r²SCAN's, as it was by 1.5 to 2 eV in our tests of three dioxides.", "r²SCAN can choose the wrong magnetic order, or give one to a crystal that really has none."], "values": {"band_gap_eV": 1.32, "gap_type": "direct", "valence_top_at": "Γ", "conduction_bottom_at": "Γ", "least_direct_gap_eV": 1.32, "band_gap_with_spin_orbit_eV": null}, "structure": {"cell": {"a": 6.913, "b": 9.117, "c": 7.454, "beta": 114.91}, "sites": [["Al", "4e", 0, 0.3156, 0.25], ["Am", "4e", 0, 0.6697, 0.25], ["Ta", "4a", 0, 0, 0], ["O", "4e", 0, 0.9372, 0.25], ["O", "8f", 0.0917, 0.2066, 0.1048], ["O", "8f", 0.197, 0.438, 0.4049]], "relaxed_in": "r²SCAN", "starting_structure": "a guess, made by putting other elements into another crystal's structure, with its cell estimated from like compounds, by learned potentials and a fit to DFT's volumes"}, "ground_state": {"method": "r²SCAN", "program": "our DFT code", "energy_above_hull_meV_per_atom": 15, "band_gap_eV": 0.43, "band_gap_with_spin_orbit_eV": 0.0, "magnetic_order": "antiferromagnetic"}, "run_times": {"this_property": ["Our DFT code, HSE06 single point with band energies (16 atoms, 45 k-points, bands at 6 k-points, spin-polarised): 4.0 min on 16 vCPUs (Intel Xeon).", "Our DFT code, PBEsol+U single point (16 atoms, 18 k-points, spin-polarised): 22 s on 4 vCPUs (Intel Xeon).", "Our DFT code, HSE06 single point (16 atoms, 45 k-points, spin-polarised): 2.2 min on 16 vCPUs (Intel Xeon).", "Together these used 1.7 vCPU-hours."]}}